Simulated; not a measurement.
{"formula": "Tm2V2O7", "space_group": "Fd-3m", "property": "dielectric response", "method": {"name": "r²SCAN+U (U = 1 eV on V) finite displacements for the vibrations and the Born charges, by forces and Berry phases, and HSE06 perturbation theory for the electronic permittivity, at 0 K, in its magnetic order", "program": "our DFT code", "known_error": "In our tests of this method on magnetic insulators in which HSE06 gave a value, most of them with a U, the electronic permittivity was typically 5% from the measured one (12 crystals, whose mean errors reached 10%), and the static one typically 7% (15, many measured at room temperature, whose mean errors reached 21%), but no tested crystal had 4f in the core."}, "notes": ["Perturbation theory here doesn't take r²SCAN with spin, so the electronic permittivity is HSE06's, on the same structure.", "The indices and the reflectance, at normal incidence, hold well below the gap and above the vibrations, and the polarisability is by Clausius and Mossotti's relation.", "Tensors have x along a and y in the plane of a and b, and a Born tensor is that of the atom at its site's listed position, with a row for each direction of the field. An element's sites are numbered in the structure's order.", "The listed frequencies are harmonic, at Γ and transverse, with each degenerate set given once. Stability away from Γ wasn't calculated.", "The remaining notes are on the crystal's structure and ground state.", "Tm is calculated as trivalent, with its 4f electrons held in the core, so their moment and levels are left out. Its PAW file is pslibrary's, regenerated with an added f projector that was set by agreement with VASP.", "Tm's empty 4f level may really lie below the conduction band, and narrow the gap.", "r²SCAN+U can choose the wrong magnetic order, or give one to a crystal that really has none.", "A U can give moments to a compound with one d electron that really has none, as it does the metal SrVO₃, and VO₂, whose ions really pair."], "caution": "Some of these results are doubtful; see the notes after them.", "values": {"static_permittivity": 123, "electronic_permittivity": 5.49, "ionic_permittivity": 117, "refractive_index": 2.34, "principal_refractive_indices": [2.343, 2.343, 2.343], "birefringence": 0.0, "reflectance_below_the_gap": 0.161, "electronic_polarisability_Å3_per_formula_unit": 17.4, "static_permittivity_tensor": [[123, 0, 0], [0, 123, 0], [0, 0, 123]], "electronic_permittivity_tensor": [[5.49, 0, 0], [0, 5.49, 0], [0, 0, 5.49]], "born_charges_e": [{"site": "Tm", "mean": 3.89, "tensor": [[3.89, 0.03, 0.03], [0.03, 3.89, 0.03], [0.03, 0.03, 3.89]]}, {"site": "V", "mean": 6.54, "tensor": [[6.54, -0.18, -0.18], [-0.18, 6.54, -0.18], [-0.18, -0.18, 6.54]]}, {"site": "O1", "mean": -2.65}, {"site": "O2", "mean": -3.03, "tensor": [[-2.22, 0, 0], [0, -3.44, -1.46], [0, -1.46, -3.44]]}], "infrared_active_frequencies_cm-1": [81, 120, 156, 303, 367, 459, 557], "permittivity_that_each_adds": [39.7, 52.2, 15.6, 2.78, 6.39, 0.02, 0.27], "other_optical_frequencies_cm-1": [43, 80, 116, 225, 228, 247, 296, 318, 336, 361, 418, 436, 457, 495, 528, 601, 615, 766], "highest_polar_longitudinal_frequency_cm-1": 747}, "structure": {"origin_choice": 2, "cell": {"a": 9.903}, "sites": [["Tm", "16c", 0, 0, 0], ["V", "16d", 0.5, 0.5, 0.5], ["O", "8a", 0.125, 0.125, 0.125], ["O", "48f", 0.4176, 0.125, 0.125]], "relaxed_in": "r²SCAN+U (U = 1 eV on V)", "starting_structure": "a calculated one from the Materials Project"}, "ground_state": {"method": "r²SCAN+U", "program": "our DFT code", "energy_above_hull_meV_per_atom": 33, "magnetic_order_without_4f_moments": "ferromagnetic"}, "notes_on_the_results": {"notes": ["Of the 117 that the ions add to the mean permittivity, 52.2 comes from the vibration at 120 cm⁻¹ (kinetic energy 59% Tm and 37% O), 39.7 from that at 81 cm⁻¹ (73% V and 21% Tm) and 15.6 from that at 156 cm⁻¹ (51% O and 46% Tm). The polar vibrations' mean frequency, weighted by what each adds and taken over inverse squares, is 106 cm⁻¹.", "The lowest optical vibration's kinetic energy is 99% Tm, and the highest one's 100% O.", "Where the gap without exact exchange is narrow or closed, as it is here, HSE06's electronic permittivity can be far off.", "The structure's symmetry forbids piezoelectricity.", "For comparison, the crystal was relaxed again and calculated wholly in PBEsol, with a U of 2.4 eV on V. Its volume there is 0.9% smaller. Its gap on the k-mesh is then 0.68 eV. That gives a mean electronic permittivity of 7.03 and a static one of 79.9, with the lowest vibration at 42 cm⁻¹. That relaxation, and any run in PBEsol with phonons or Berry phases, count in this record's times, but not in its values.", "The remaining notes are on the crystal's structure and ground state.", "Learned potentials relaxed some other structures of this formula and put them higher, and DFT didn't calculate them, so one may still be lower."]}, "run_times": {"this_property": ["Our DFT code, r²SCAN+U finite-difference Γ-point phonons with their ground state (22 atoms, 5×5×5 k-mesh, spin-polarised): 3.5 min on 16 vCPUs (AMD EPYC).", "Our DFT code, r²SCAN+U single point with Berry-phase polarisation (22 atoms, 6×6×6 k-mesh, spin-polarised): 22 s on 4 vCPUs (AMD EPYC).", "Our DFT code, r²SCAN+U single point with Berry-phase polarisation, 6 runs (22 atoms, 6×6×6 k-mesh, spin-polarised): 28 to 81 s each on 16 vCPUs (AMD EPYC), summing to 4.5 min.", "Our DFT code, HSE06 single point (22 atoms, 3×3×3 k-mesh, spin-polarised): 80 s on 16 vCPUs (AMD EPYC).", "Our DFT code, HSE06 DFPT permittivity and Born charges with their ground state (22 atoms, 3×3×3 k-mesh, 6×6×6 k-mesh for the field's response in a reduced basis, 2×2×2 k-mesh for the exact exchange in that response, spin-polarised): 14 min on 32 vCPUs (AMD EPYC).", "Our DFT code, PBEsol+U single point, 5 runs (22 atoms, spin-polarised): from 8 s (3×3×3 k-mesh, light settings) to 26 s (4×4×4 k-mesh) on 4 vCPUs, summing to 82 s.", "Our DFT code, PBEsol+U search for the lowest filling of the orbitals, 2 runs (22 atoms, spin-polarised, light settings): 8 s (16 k-points) and 49 s (2×2×2 k-mesh) on 4 vCPUs.", "Our DFT code, PBEsol+U relaxation (22 atoms, 4×4×4 k-mesh, spin-polarised, 5 steps): 55 s on 4 vCPUs (AMD EPYC).", "Our DFT code, PBEsol+U single point with band energies (22 atoms, 6×6×6 k-mesh, bands at 30 k-points, spin-polarised): 10 s on 16 vCPUs (AMD EPYC).", "Our DFT code, PBEsol+U single point with band energies (22 atoms, 6×6×6 k-mesh, bands at 12 k-points, spin-polarised): 30 s on 4 vCPUs (AMD EPYC).", "Our DFT code, PBEsol+U DFPT Γ-point phonons, permittivity and Born charges with their ground state (22 atoms, 5×5×5 k-mesh, 6×6×6 k-mesh for the field's response in a reduced basis, spin-polarised): 8.6 min on 16 vCPUs (AMD EPYC).", "Together these used 12 vCPU-hours."]}}